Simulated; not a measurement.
{"material": "amorphous Zr₆₇Co₃₃", "nominal_atomic_percent": {"Co": 33.0, "Zr": 67.0}, "how_its_cells_were_made": "The learned potential PET-OMat-S 1.0 cooled 6 melts of about 100 atoms (starting temperature 1800 to 2000 K) at 14 to 16 K/ps, with its pressure corrected to DFT's, to 45% of their starting temperature, and then to 300 K in a few ps. VASP, in r²SCAN at one k-point, with collinear spin from a ferromagnetic start, then relaxed each glass's atoms and volume at 0 K. So fast a quench leaves more disorder than a real glass has, and the composition may really crystallise or unmix.", "cell": "Number 5 of 5. One cell's values scatter about the glass's.", "atoms_in_the_cell": {"Co": 34, "Zr": 69}, "structure": {"method": "A learned potential's quench, relaxed in r²SCAN by VASP.", "cubic_cell_side_angstrom": 12.427, "positions_angstrom": {"Co": [[9.73, 6.2, 1.95], [9.29, 0.95, 10.77], [11.59, 5.24, 3.57], [1.71, 5.39, 8.18], [7.38, 9.53, 10.13], [0.2, 1.91, 2.73], [0.68, 4.31, 9.88], [1.5, 0.1, 11.85], [0.06, 7.12, 8.09], [7.8, 6.53, 9.78], [5.63, 4.09, 6.74], [11.24, 10.13, 5.27], [2.01, 0.92, 7.89], [2.9, 10.18, 2.19], [4.67, 8.3, 7.01], [6.64, 4.3, 3.78], [3.17, 1.86, 2.77], [1.34, 6.95, 3.93], [5.22, 6.54, 0.59], [6.73, 0.43, 4.74], [7.69, 0.24, 7.01], [6.19, 8.95, 4.26], [8.6, 0.13, 0.84], [2.35, 8.73, 10.8], [0.38, 4.77, 12.1], [9.21, 2.64, 0.34], [8.22, 9.87, 1.17], [10.1, 3.86, 6.74], [4.23, 3.08, 10.89], [1.82, 3.63, 6.01], [8.33, 7.39, 5.36], [1.54, 10.95, 4.59], [2.5, 5.34, 1.24], [11.88, 12.39, 4.07]], "Zr": [[12.19, 9.51, 8.8], [6.88, 1.88, 12.01], [2.05, 11.3, 9.44], [10.26, 7.7, 6.86], [1.76, 2.02, 10.31], [6.43, 11.06, 12.04], [9.58, 1.73, 8.14], [9.5, 10.82, 11.48], [2.68, 7.83, 0.84], [3.35, 3.34, 8.07], [11.36, 2.69, 4.82], [9.55, 0.19, 5.35], [12.35, 11.93, 6.81], [4.45, 0.69, 10.1], [7.23, 8.33, 7.86], [11.38, 0.63, 0.48], [1.59, 2.75, 0.74], [1.47, 12.25, 2.17], [6.07, 5.02, 11.12], [6.29, 2.74, 8.77], [4.21, 11.96, 3.89], [0.3, 10.23, 12.06], [0.61, 9.39, 2.88], [1.62, 4.21, 3.5], [11.11, 3.75, 1.65], [4.97, 10.26, 8.98], [8.77, 9.82, 5.04], [7.7, 4.63, 1.42], [2.93, 10.89, 6.59], [0.16, 6.43, 1.58], [6.08, 10.61, 6.08], [5.27, 9.17, 1.8], [3.54, 8.75, 4.37], [10.44, 8.43, 0.83], [11.2, 2.89, 10.98], [8.55, 3.77, 10.2], [7.33, 12.29, 9.44], [3.31, 10.64, 12.11], [4.97, 0.83, 6.85], [7.21, 11.38, 2.81], [7.6, 2.65, 5.67], [7.76, 7.63, 2.8], [10.33, 11.0, 2.51], [4.54, 3.75, 1.0], [12.3, 5.43, 5.97], [5.1, 6.0, 8.37], [6.04, 6.44, 5.46], [4.86, 7.99, 10.92], [9.87, 8.11, 9.93], [7.61, 7.76, 12.14], [4.36, 3.24, 4.76], [8.06, 5.27, 7.47], [11.63, 12.38, 9.8], [4.17, 0.7, 0.86], [3.01, 5.97, 5.93], [6.27, 1.94, 2.73], [1.84, 1.24, 5.1], [2.61, 7.98, 8.46], [2.97, 5.28, 10.91], [10.86, 7.74, 3.9], [0.78, 8.55, 5.9], [9.14, 5.12, 4.4], [9.46, 10.77, 8.02], [0.16, 2.69, 7.72], [10.08, 5.72, 11.91], [9.25, 1.67, 2.75], [0.37, 7.11, 10.84], [10.9, 5.25, 8.9], [4.58, 6.1, 2.94]]}}, "density": {"method": "The volume that VASP's r²SCAN gave after the learned potential's quench.", "known_error": "Against 31 measured amorphous metals it was 3% high on average, and its root-mean-square error in a change was 9%.", "g_per_cm3": 7.18}}